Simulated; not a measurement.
{"formula": "C5H9EuN2O8", "space_group": "C222_1", "property": "effective masses", "method": {"name": "r²SCAN+rVV10 without spin–orbit coupling or phonons, as the bare bands' conductivity masses, averaged over each edge's carriers at 300 K", "program": "The DFT code and BoltzTraP2 26.3.1", "known_error": "Our tests don't cover masses that fail their checks, or that are from a gap under 0.1 eV."}, "notes": ["Values are capped at 50 mₑ. A heavier mass is only rough, and the interpolation's noise can make it far too light.", "The remaining notes are on the crystal's structure and ground state.", "r²SCAN puts Eu's filled 4f levels too high, which narrows the gap of a compound of divalent Eu or closes it, and its volume can be 5% too small. It also binds trivalent Eu too weakly, by about 0.6 eV for each Eu atom beyond its usual error, in our test against measurement.", "Beside the open 4f shell of trivalent Ce, Eu or Yb, the gap in r²SCAN+rVV10 usually opens at the 4f levels, and was 4 to 8 times too narrow in our tests on five oxides.", "r²SCAN+rVV10 can choose the wrong magnetic order, or give one to a crystal that really has none."], "caution": "Some of these results are doubtful; see the notes after them.", "values": {"electron_mass_mₑ": null, "hole_mass_mₑ": null}, "structure": {"cell": {"a": 6.692, "b": 18.586, "c": 8.54}, "sites": [["N", "8c", 0.1391, 0.0591, 0.3315], ["H", "4a", 0.2608, 0, 0], ["H", "4b", 0, 0.1502, 0.25], ["H", "4b", 0, 0.8111, 0.25], ["H", "8c", 0.1578, 0.0047, 0.3268], ["H", "8c", 0.2042, 0.214, 0.0471], ["H", "8c", 0.2345, 0.09, 0.3963], ["Eu", "4b", 0, 0.3564, 0.25], ["C", "4a", 0.426, 0, 0], ["C", "4b", 0, 0.0916, 0.25], ["C", "4b", 0, 0.8705, 0.25], ["C", "8c", 0.2348, 0.26, 0.9682], ["O", "8c", 0.0158, 0.4522, 0.0753], ["O", "8c", 0.1613, 0.0979, 0.7806], ["O", "8c", 0.1772, 0.321, 0.0116], ["O", "8c", 0.1749, 0.2521, 0.3422]], "relaxed_in": "r²SCAN+rVV10", "starting_structure": "a measured one from the Crystallography Open Database"}, "ground_state": {"method": "r²SCAN+rVV10", "program": "dft", "energy_above_hull_meV_per_atom": 131, "magnetic_order": "ferromagnetic", "kind_of_order_is_decided_in_this_method": false}, "notes_on_the_results": {"notes": ["Carrier masses, by BoltzTraP2 on the DFT code's bands in r²SCAN+rVV10 without spin–orbit coupling, whose gap is 0.77 eV. They are averaged over the carriers in all of a band edge's valleys at 300 K, with one relaxation time. Below, k is in the reciprocal axes of the conventional cell. The figures in these notes are only a guide, and aren't given as values.", "Electrons, whose edge lies at a point near k = (0.3, 1, 0): 33.5 mₑ along c, 38.4 along b and 41.6 along a, with a harmonic mean of 37.5. Their density-of-states mass, that of one band with both spins which would hold as many carriers as all their valleys do, is 10.9 mₑ. At the edge's own wavevector, the next band of its spin lies 0.08 eV higher. Among the states within 0.1 eV of the edge, that vertical distance falls to zero. The other spin's edge lies about 3.85 eV higher.", "Holes, whose edge lies at a point near k = (0, 1, 0.25): 25.1 mₑ along b, 30.6 along c and 110 along a, with a harmonic mean of 36.8. Their density-of-states mass, that of one band with both spins which would hold as many carriers as all their valleys do, is 12.0 mₑ. At the edge's own wavevector, the next band of its spin lies 0.07 eV lower. Among the states within 0.1 eV of the edge, that vertical distance falls to zero. The other spin's edge lies about 0.36 eV lower.", "These masses aren't settled, since they fail our usual checks: the holes' interpolated slopes are too far from the calculated ones.", "The remaining notes are on the crystal's structure and ground state.", "Its Eu has a moment of about 6 μB, which marks it as trivalent, or nearly so. The real trivalent ion has no moment in its ground state, since its orbital moment, which is left out here, cancels its spin. r²SCAN+rVV10 also puts its one empty majority-spin 4f level at or just above the Fermi level, which closes any real gap or makes it far too narrow.", "The magnetic order is undecided, since the lowest states are too close to rank with confidence."]}, "run_times": {"this_property": ["r²SCAN+rVV10 single point with band energies, 6 runs (50 atoms, 72 k-points, spin-polarised): from 99 s (bands at 27 k-points) to 10 min (bands at 320 k-points) on 16 vCPUs (AMD EPYC), summing to 25 min.", "BoltzTraP2, band interpolation and Boltzmann transport (50 atoms, 12 bands, 55 irreducible k-points): 4 s on 4 vCPUs (AMD EPYC).", "Together these used 6.6 vCPU-hours."]}}